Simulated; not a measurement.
{"material": "amorphous Hf₆₇Ti₂₃Nb₁₀ oxide", "nominal_atomic_percent": {"Hf": 21.97, "Nb": 3.28, "O": 67.21, "Ti": 7.54}, "how_its_cells_were_made": "The learned potential PET-MAD-S 1.6 cooled 6 melts of about 99 atoms (starting temperature 3900 to 4500 K) at 85 to 270 K/ps, with its pressure corrected to DFT's, to 45% of their starting temperature, and then to 300 K in a few ps. VASP, in r²SCAN+rVV10 without spin, then relaxed each glass's atoms and volume at 0 K. Springs kept the hot anions from pairing. So fast a quench leaves more disorder than a real glass has, and the composition may really crystallise or unmix.", "cell": "Number 5 of 6. One cell's values scatter about the glass's.", "atoms_in_the_cell": {"Hf": 22, "Nb": 2, "O": 65, "Ti": 8}, "structure": {"method": "A learned potential's quench, last relaxed in r²SCAN+rVV10 by our DFT code.", "cubic_cell_side_angstrom": 10.646, "positions_angstrom": {"Hf": [[6.49, 4.59, 5.87], [8.1, 9.54, 5.25], [7.32, 0.7, 10.58], [9.7, 9.14, 2.28], [7.18, 7.67, 0.76], [9.23, 8.95, 8.46], [2.3, 3.21, 9.3], [7.3, 1.92, 3.79], [8.5, 5.37, 2.72], [2.1, 8.41, 3.36], [1.67, 8.71, 10.57], [0.11, 0.93, 4.26], [10.17, 6.73, 5.53], [0.86, 5.76, 0.88], [3.44, 10.43, 5.95], [4.18, 10.47, 9.17], [0.8, 0.66, 7.78], [4.63, 10.29, 2.17], [3.88, 6.54, 9.14], [9.96, 3.57, 5.95], [5.43, 3.19, 9.0], [8.07, 1.34, 7.3]], "Nb": [[5.69, 8.15, 6.75], [1.57, 1.12, 0.85]], "O": [[6.52, 1.46, 8.65], [1.76, 5.17, 2.59], [3.92, 4.52, 9.51], [0.43, 9.66, 8.9], [7.77, 3.47, 2.46], [5.31, 7.06, 0.02], [1.45, 0.41, 5.73], [10.21, 7.54, 7.36], [6.14, 3.2, 4.57], [7.4, 5.62, 0.97], [5.16, 9.92, 7.39], [9.49, 10.33, 6.65], [1.99, 2.77, 7.37], [3.03, 4.79, 5.63], [6.15, 2.56, 0.35], [7.2, 0.71, 5.59], [5.65, 6.91, 8.16], [7.98, 3.32, 6.64], [9.47, 5.33, 8.89], [5.67, 8.22, 2.3], [7.86, 5.97, 6.78], [6.24, 0.67, 2.63], [0.99, 2.91, 4.81], [8.04, 7.61, 9.53], [1.98, 3.08, 0.87], [8.14, 9.61, 0.9], [2.43, 6.42, 7.68], [3.17, 8.71, 1.61], [5.24, 3.9, 7.19], [3.17, 0.93, 1.86], [0.76, 7.7, 1.85], [9.93, 4.8, 1.44], [7.02, 5.83, 4.11], [2.58, 10.51, 10.42], [8.47, 0.08, 9.01], [3.74, 8.32, 6.27], [1.19, 4.86, 9.65], [8.67, 7.4, 2.12], [5.46, 10.28, 0.16], [2.7, 0.04, 7.8], [8.64, 2.18, 0.22], [0.65, 9.75, 3.55], [3.61, 7.13, 3.86], [5.03, 5.74, 2.44], [3.24, 3.02, 3.7], [0.36, 7.25, 9.92], [5.13, 6.36, 5.7], [9.21, 2.22, 4.57], [4.05, 1.62, 5.82], [9.3, 8.13, 4.45], [3.52, 9.86, 3.95], [10.02, 2.09, 7.36], [7.55, 8.75, 7.11], [1.01, 1.65, 9.63], [0.64, 1.72, 2.53], [0.27, 5.16, 6.72], [9.58, 5.08, 4.49], [3.35, 8.51, 9.32], [2.77, 6.58, 0.3], [6.32, 8.52, 4.89], [8.89, 10.58, 3.56], [1.38, 7.25, 4.99], [3.9, 1.88, 9.36], [0.38, 10.13, 0.96], [7.05, 4.4, 9.38]], "Ti": [[5.57, 6.9, 3.85], [3.05, 6.55, 5.75], [7.85, 5.88, 8.6], [7.58, 3.61, 0.55], [1.8, 3.4, 2.85], [0.5, 6.07, 8.39], [4.22, 6.98, 1.48], [2.85, 2.97, 5.62]]}}, "density": {"method": "The volume that VASP's r²SCAN+rVV10 gave after the learned potential's quench.", "known_error": "It was 4% from the measured density (root mean square) in 45 oxide glasses and dense films.", "g_per_cm3": 7.62}, "thermal_conductivity": {"method": "Calculated by the harmonic theory of Allen and Feldman, in r²SCAN+rVV10 without spin, by our plane-wave PAW DFT code. That relaxed the cell's atoms again at its volume, to 0.003 eV/Å, and found its force constants by perturbation theory, at 500 eV and Γ. They were interpolated to 4×4×4 wavevectors, with the long-ranged forces of the Born charges. A mode's diffusivity sums its couplings to the others by the heat flux, and we gave that sum's delta function a Gaussian's standard deviation of 1.2 meV, which is four spacings of the lower half of the modes. The modes have Bose–Einstein statistics, and the structure is frozen at every temperature. Anharmonicity, the long free paths of sound waves, any electrons' heat and a film's interfaces are left out.", "known_error": "It usually reads low, and it failed its check on films. For about 55 bulk oxide glasses at room temperature, it gave a median 0.8 of the measured value, and 0.65 to 1.1 for eight in ten. About a quarter of those were measured as diffusivities, which we multiplied by our own heat capacities. For 19 oxide and nitride films the median was 0.8 too, but that range was 0.5 to 1.6, and it predicted the changes between one laboratory's films no better than assuming none. In–Zn and In–Ga–Zn oxides read 0.45 to 0.75, and no oxide of Hf or Zr could be checked. Other temperatures are nearly unchecked, and the cold values can be much lower still, as Si₃N₄'s was at 100 K.", "cautions": ["Some of these results are doubtful; see the notes after them."], "at_300_k_w_per_m_k": 0.863, "along_x_y_and_z_at_300_k_w_per_m_k": [0.777, 0.893, 0.918], "by_temperature_w_per_m_k": {"100 K": 0.426, "150 K": 0.585, "200 K": 0.707, "250 K": 0.797, "300 K": 0.863, "400 K": 0.946, "500 K": 0.994, "600 K": 1.02}, "notes_on_the_results": {"cautions": ["In this cell, some interpolated modes away from Γ are imaginary, and are left out."]}}, "dielectric_response": {"method": "Perturbation theory in r²SCAN+rVV10 by our DFT code, on a shifted 2×2×2 mesh, with the ions' part from the harmonic modes at Γ. One soft mode can dominate that part in a cell.", "known_error": "These weren't themselves checked against measurements. In 356 oxide cells both constants were a median 2% above those of a method in VASP, whose static constant erred by about 25% against measured oxides. That one was 1.6 to 1.8 times too high for five of nine films with much La or Zr, and only 0.4 to 0.6 of the four highest measured constants, those of Nb₂O₅, SrTa₂O₆, LaLuO₃ and a bismuth borate.", "electronic_dielectric_constant": 4.56, "static_dielectric_constant": 33.3, "mean_born_charges_e": {"Hf": 5.18, "Nb": 6.02, "O": -2.54, "Ti": 4.83}}, "notes_on_the_results": {"remarks": ["1 of the 6 melts showed Bragg peaks at first, and ended amorphous only when cooled again, faster."]}, "run_times": ["r²SCAN+rVV10 relaxation, perturbation theory with a field and Allen–Feldman sums in our DFT code (97 atoms): 710 s on 16 vCPUs (AMD EPYC)."]}